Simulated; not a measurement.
{"formula": "Ca6AlN5", "space_group": "P6_3/mcm", "property": "spin–orbit splittings at the band edges", "method": {"name": "r²SCAN with spin–orbit coupling", "program": "dft", "known_error": "In our tests on 11 semiconductors with no atom heavier than tellurium, r²SCAN's split-off energies were typically 5% under the measured ones (in Carrier and Wei, arXiv:cond-mat/0403409), while its gaps are usually too narrow, and its spin splittings have had only one test against measurement (Sakano et al., arXiv:1205.3005)."}, "notes": ["The bands, and so the gap, were made self-consistent with spin–orbit coupling, with no atom moved.", "The crystal has an inversion, which with time reversal keeps every level twofold, so no band's spins are split."], "structure": {"cell": {"a": 6.282, "c": 12.116}, "sites": [["Ca", "12k", 0.4132, 0, 0.1232], ["Al", "2a", 0, 0, 0.25], ["N", "4d", "1/3", "2/3", 0], ["N", "6g", 0.7118, 0, 0.25]], "relaxed_in": "r²SCAN", "starting_structure": "a guess, made by putting other elements into another crystal's structure, and relaxing or resizing it with learned potentials"}, "values": {"r²SCAN_gap_without_the_coupling_eV": 0.93, "r²SCAN_gap_with_the_coupling_eV": 0.93, "valence_top_at": "K", "conduction_bottom_at": "Γ", "valence_spin_splitting_meV": 0, "valence_spin_splitting_coefficient_α_eV_Å": 0, "conduction_spin_splitting_meV": 0, "conduction_spin_splitting_coefficient_α_eV_Å": 0}, "ground_state": {"method": "r²SCAN", "program": "dft", "energy_above_hull_meV_per_atom": 8, "magnetic_order": "none"}, "notes_on_the_results": {"notes": ["Without the coupling, neither edge is a threefold level that lies clear of the other bands, so no split-off energy is given.", "The remaining notes are on the crystal's structure and ground state.", "At its size, the gap in r²SCAN is typically 20 to 40% too narrow, by our tests, and can be under half the real one."]}, "run_times": {"this_property": ["r²SCAN+SOC single point with band energies (24 atoms, 75 k-points, with a search for the band edges over many further k-points): 24 s on 16 vCPUs (AMD EPYC)."]}}